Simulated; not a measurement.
{"material": "amorphous Ge₂₅Sb₂₅Se₅₀", "nominal_atomic_percent": {"Ge": 25.0, "Sb": 25.0, "Se": 50.0}, "how_its_cells_were_made": "A learned potential (a NEP) cooled 6 melts of about 96 atoms (starting temperature 1200 K) at 0.7 K/ps, under 0.3 GPa, and another, PET-MAD, annealed them. VASP, in r²SCAN+rVV10 without spin, then relaxed each glass's atoms and volume at 0 K. The melts were cooled under a load, which was chosen to bring six trial glasses near their measured densities. So fast a quench leaves more disorder than a real glass has, and the composition may really crystallise or unmix.", "cell": "Number 1 of 6. One cell's values scatter about the glass's.", "atoms_in_the_cell": {"Ge": 24, "Sb": 24, "Se": 48}, "structure": {"method": "A learned potential's quench, last relaxed in r²SCAN+rVV10 by our DFT code.", "cubic_cell_side_angstrom": 14.065, "positions_angstrom": {"Ge": [[0.68, 1.0, 5.46], [13.94, 1.99, 11.17], [1.02, 4.55, 5.32], [5.97, 3.53, 10.52], [13.43, 1.95, 3.6], [4.88, 1.13, 0.81], [11.31, 7.8, 14.04], [7.53, 6.35, 8.62], [8.88, 8.4, 8.78], [2.91, 6.03, 2.22], [12.06, 3.2, 6.59], [0.08, 8.83, 2.04], [6.23, 0.42, 4.16], [7.89, 6.37, 12.95], [3.22, 6.52, 9.11], [7.37, 0.34, 9.44], [0.76, 12.63, 5.45], [13.23, 13.04, 9.24], [3.74, 0.3, 3.98], [8.61, 10.23, 7.02], [4.13, 5.13, 7.06], [9.43, 10.36, 3.07], [5.86, 11.52, 1.54], [4.14, 8.93, 8.87]], "Sb": [[4.99, 11.12, 11.51], [3.84, 2.52, 11.77], [9.5, 5.37, 7.1], [7.48, 2.82, 4.47], [5.05, 4.14, 3.93], [6.73, 6.4, 3.38], [1.63, 9.59, 11.86], [0.31, 5.27, 11.84], [6.12, 6.12, 10.82], [12.65, 11.84, 4.1], [8.27, 13.41, 12.9], [11.09, 7.31, 11.4], [11.0, 13.45, 6.27], [12.93, 13.06, 12.68], [10.66, 0.4, 1.69], [1.48, 8.66, 6.24], [3.37, 9.8, 1.05], [4.71, 3.83, 0.96], [3.42, 1.54, 9.01], [8.33, 0.71, 7.07], [8.56, 4.31, 2.21], [11.3, 5.99, 2.9], [12.23, 9.86, 6.15], [6.96, 12.53, 5.95]], "Se": [[13.04, 11.13, 10.94], [4.21, 8.8, 12.49], [0.22, 4.04, 2.95], [9.8, 5.16, 11.86], [10.26, 2.35, 0.31], [7.27, 11.05, 13.59], [6.21, 10.0, 9.47], [8.55, 12.59, 10.49], [0.42, 11.54, 7.55], [3.88, 9.53, 6.57], [2.46, 6.62, 4.77], [11.8, 0.93, 11.29], [6.95, 10.21, 3.27], [9.13, 8.96, 11.14], [0.41, 3.06, 13.22], [5.44, 3.19, 8.14], [13.35, 0.42, 1.81], [9.62, 7.73, 1.71], [10.4, 3.23, 8.27], [2.87, 0.23, 1.75], [6.01, 6.72, 6.83], [13.06, 7.77, 3.82], [11.2, 2.18, 4.55], [12.45, 5.79, 0.61], [5.07, 13.6, 9.17], [7.17, 3.95, 14.06], [1.19, 0.06, 10.64], [2.07, 11.5, 13.53], [2.88, 5.72, 11.4], [12.82, 5.37, 6.16], [10.58, 12.37, 13.85], [9.19, 12.68, 4.49], [9.8, 8.97, 5.18], [10.7, 11.33, 7.89], [12.76, 9.71, 0.35], [2.81, 2.04, 5.33], [4.99, 0.32, 12.64], [7.93, 2.21, 10.83], [1.01, 7.4, 8.49], [13.68, 1.66, 7.46], [1.64, 7.56, 0.65], [6.8, 13.95, 1.84], [3.16, 12.34, 5.1], [10.95, 7.19, 8.29], [5.09, 7.05, 1.45], [1.53, 10.36, 3.03], [2.78, 10.81, 9.85], [0.01, 3.84, 9.68]]}}, "density": {"method": "The volume that VASP's r²SCAN+rVV10 gave after the learned potential's quench.", "known_error": "It was about 4% under the measured density in 32 chalcogenide glasses and films.", "g_per_cm3": 5.05}, "thermal_conductivity": {"method": "Calculated by the harmonic theory of Allen and Feldman, in r²SCAN+rVV10 without spin, by our plane-wave PAW DFT code. That relaxed the cell's atoms again at its volume, to 0.003 eV/Å, and found its force constants by perturbation theory, at 300 eV and Γ. They were interpolated to 4×4×4 wavevectors, with the long-ranged forces of the Born charges. A mode's diffusivity sums its couplings to the others by the heat flux, and we gave that sum's delta function a Gaussian's standard deviation of 0.38 meV, which is four spacings of the lower half of the modes. The modes have Bose–Einstein statistics, and the structure is frozen at every temperature. Anharmonicity, the long free paths of sound waves, any electrons' heat and a film's interfaces are left out.", "known_error": "It usually reads low, and it failed its check on changes. For about 35 chalcogenide glasses and films at room temperature, it gave a median of about 0.75 of the measured value, and 0.6 to 1.15 for eight in ten. Most bulk selenides read about 0.7, as did Ge₂Sb₂Te₅, the best-measured film, while one laboratory's films and two Te-rich glasses mostly read high. It followed the changes among bulk Ge–Ga–Se glasses, but among like tellurides it did worse than assuming none. Other temperatures are unchecked, and many such glasses soften or crystallise below 600 K.", "at_300_k_w_per_m_k": 0.162, "along_x_y_and_z_at_300_k_w_per_m_k": [0.167, 0.155, 0.165], "by_temperature_w_per_m_k": {"100 K": 0.148, "150 K": 0.156, "200 K": 0.16, "250 K": 0.161, "300 K": 0.162, "400 K": 0.163, "500 K": 0.164, "600 K": 0.164}}, "dielectric_response": {"method": "Perturbation theory in r²SCAN+rVV10 by our DFT code, on one shifted k-point, with the ions' part from the harmonic modes at Γ. One soft mode can dominate that part in a cell.", "known_error": "These weren't checked against measurements, and defect levels in a quenched cell's gap can inflate them. In 99 chalcogenide cells the electronic constant was a median 6% above that of a method in VASP, and the static one 9%. In this cell, the program warned that the k-points may be too few for this response.", "electronic_dielectric_constant": 12.9, "static_dielectric_constant": 27.0, "mean_born_charges_e": {"Ge": 2.05, "Sb": 1.93, "Se": -1.99}}, "run_times": ["r²SCAN+rVV10 relaxation, perturbation theory with a field and Allen–Feldman sums in our DFT code (96 atoms): 855 s on 16 vCPUs (AMD EPYC)."]}